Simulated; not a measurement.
{"formula": "ErNi5Si3", "space_group": "Pnma", "property": "Bader charges", "method": {"name": "r²SCAN, with Bader's analysis of the density", "program": "our DFT code", "known_error": "In our tests on ten compounds of lanthanides with 4f in the core, our DFT code's charge on the lanthanide was 0.03 to 0.08 e higher than VASP's, and no other element's differed by more."}, "notes": ["Sites are numbered by element in the order of the structure's list, and are given only where an element's atoms differ by 0.05 e or more.", "A Bader charge is not an oxidation state: in a salt it's usually smaller, and in an alloy it also counts how the atoms share the space.", "Our own script averages the atoms' charges, and gives any maximum of the density on a bond between two like atoms of a non-metal or metalloid to those atoms.", "Electrons between the atoms, as in an electride, count as an atom's unless the density has a maximum there.", "The remaining notes are on the crystal's structure and ground state.", "Er is calculated as trivalent, with its 4f electrons held in the core, so their moment and levels are left out. Its PAW file is pslibrary's, regenerated with an added f projector that was set by agreement with VASP."], "structure": {"cell": {"a": 18.505, "b": 3.748, "c": 6.564}, "sites": [["Er", "4c", 0.144, 0.25, 0.1232], ["Ni", "4c", 0.0153, 0.25, 0.3842], ["Ni", "4c", 0.1153, 0.25, 0.6447], ["Ni", "4c", 0.2935, 0.25, 0.9319], ["Ni", "4c", 0.3006, 0.25, 0.3166], ["Ni", "4c", 0.4945, 0.25, 0.6338], ["Si", "4c", 0.2378, 0.25, 0.6233], ["Si", "4c", 0.414, 0.25, 0.9191], ["Si", "4c", 0.4257, 0.25, 0.3448]], "relaxed_in": "r²SCAN", "starting_structure": "a calculated one from the Materials Project"}, "values": {"mean_charges_e": {"Er": 1.65, "Ni": -0.42, "Si": 0.16}, "charges_of_unlike_sites_e": {"Ni1": -0.5, "Ni2": -0.24, "Ni3": -0.6, "Ni4": -0.43, "Ni5": -0.34, "Si1": 0.13, "Si2": 0.2, "Si3": 0.14}, "mean_basin_volumes_Å3": {"Er": 14.1, "Ni": 12.4, "Si": 12.6}}, "ground_state": {"method": "r²SCAN", "program": "our DFT code", "energy_above_hull_meV_per_atom": 0, "magnetic_order_without_4f_moments": "none"}, "run_times": {"this_property": ["Our DFT code, r²SCAN single point with Bader charges (36 atoms, 200 k-points): 3.2 min on 16 vCPUs (Intel Xeon)."]}}